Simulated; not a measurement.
{"formula": "Cs2RbOsO4", "space_group": "C2", "property": "Bader charges", "method": {"name": "r²SCAN, with Bader's analysis of the density", "program": "our DFT code", "known_error": "In our tests on over 100 crystals, our DFT code's and VASP's mean charges of an element differed by 0.01 e in the median, and by about 0.3 e at most, in perchlorates, where our DFT code's match a calculation with all the electrons."}, "notes": ["Sites are numbered by element in the order of the structure's list, and are given only where an element's atoms differ by 0.05 e or more.", "A Bader charge is not an oxidation state: in a salt it's usually smaller, and in an alloy it also counts how the atoms share the space.", "Our own script averages the atoms' charges, and gives any maximum of the density on a bond between two like atoms of a non-metal or metalloid to those atoms.", "The values leave out spin–orbit coupling.", "The remaining notes are on the crystal's structure and ground state.", "The magnetic orders were compared without spin–orbit coupling, which is strong on Os, and can change which is lowest.", "r²SCAN can choose the wrong magnetic order, or give one to a crystal that really has none."], "caution": "The crystal's structure or ground state is in some doubt; see the notes after the results.", "values": {"mean_charges_e": {"Cs": 0.85, "Rb": 0.86, "Os": 1.85, "O": -1.1}, "charges_of_unlike_sites_e": {"O1": -1.07, "O2": -1.14}, "mean_basin_volumes_Å3": {"Cs": 33.2, "Rb": 26.0, "Os": 19.6, "O": 16.6}}, "structure": {"cell": {"a": 9.339, "b": 7.857, "c": 6.731, "beta": 133.71}, "sites": [["Cs", "2a", 0, 0, 0], ["Cs", "2b", 0, 0.7409, 0.5], ["Rb", "2a", 0, 0.499, 0], ["Os", "2b", 0, 0.2522, 0.5], ["O", "4c", 0.1783, 0.2961, 0.4808], ["O", "4c", 0.2017, 0.2302, 0.8844]], "relaxed_in": "r²SCAN", "starting_structure": "a calculated one from the Alexandria database"}, "ground_state": {"method": "r²SCAN", "program": "our DFT code", "energy_above_hull_meV_per_atom": 6, "magnetic_order": "ferromagnetic", "kind_of_order_is_decided_in_this_method": false}, "notes_on_the_results": {"notes": ["The remaining notes are on the crystal's structure and ground state.", "The crystal's relaxation began in space group I-4 with 8 atoms in the primitive cell, and didn't keep that symmetry.", "The magnetic order is undecided, since the lowest states are too close to rank with confidence.", "Without a U, the gap in r²SCAN of a compound with moments on an open d shell can be several times too narrow."]}, "run_times": {"this_property": ["Our DFT code, r²SCAN single point with Bader charges (8 atoms, 200 k-points, spin-polarised): 56 s on 4 vCPUs (Intel Xeon)."]}}